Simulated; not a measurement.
{"formula": "Mn4CoZnN2", "space_group": "P-6m2", "property": "relaxed structure and formation energy", "method": {"name": "r²SCAN", "program": "dft", "known_error": "On magnetic metals in our tests, it missed measured formation enthalpies by 0.08 eV per atom and volumes by 2% on average. Its competing phases and elements may have used any of our builds. Put on one zero, their energies agreed within 0.13 meV per atom in nine of ten, but about one magnetic run in fifty ended in another state."}, "notes": ["A learned potential took the relaxation's first steps, and DFT finished it. No distortion of lower symmetry was looked for, except any that an order of spins or orbitals brings, so the crystal may be unstable against one.", "The hull is built from a list of measured and predicted phases of these elements, in the same method. Most of those were relaxed by a learned potential and then loosely by DFT, which in a few left the potential's cell as it was.", "In our tests the cohesive energies of 22 transition metals missed by 0.4 eV per atom on average, and a compound carries its elements' errors in proportion.", "The states at the Fermi level are averaged over about 0.1 eV.", "A label such as Mn1 counts that element's sites, in the structure's order.", "Our list of phases has no other structure of this formula, so none was compared.", "r²SCAN can give a metal moments that are too large, or that the real one lacks, and can choose the wrong order.", "r²SCAN's large moments on Mn made several metals' volumes over 5% too large in our tests."], "structure": {"cell": {"a": 2.842, "c": 12.908}, "sites": [["Mn", "2g", 0, 0, 0.3337], ["Mn", "2h", "1/3", "2/3", 0.151], ["Co", "1a", 0, 0, 0], ["Zn", "1d", "1/3", "2/3", 0.5], ["N", "2i", "2/3", "1/3", 0.2456]], "relaxed_in": "r²SCAN", "before_relaxation": {"source": "a calculated one from the Open Quantum Materials Database", "space_group": "P-6m2", "cell": {"a": 2.783, "c": 12.616}, "sites": [["Mn", "2g", 0, 0, 0.3327], ["Mn", "2h", "1/3", "2/3", 0.1556], ["Co", "1a", 0, 0, 0], ["Zn", "1d", "1/3", "2/3", 0.5], ["N", "2i", "2/3", "1/3", 0.2463]]}}, "values": {"formation_energy_eV_per_atom": -0.308, "energy_above_hull_meV_per_atom": 115, "cohesive_energy_eV_per_atom": 3.89, "band_gap_eV": 0.0, "states_at_fermi_level_per_eV_per_atom": 0.31, "unenhanced_sommerfeld_coefficient_mJ_per_K2_per_mol_of_atoms": 0.74, "density_g_per_cm3": 6.84, "volume_Å3_per_atom": 11.29, "magnetic_order": "antiferromagnetic", "kind_of_order_is_decided_in_this_method": true, "net_moment_μB_per_formula_unit": 0.0, "dimensions_of_bonding": 3, "is_polar": false, "nearest_neighbours_Å": {"Mn–N": 2.0, "Mn–Co": 2.55, "Mn–Zn": 2.7}, "neighbours": {"Mn1": "3 N at 2.00 Å, 3 Zn at 2.70 Å and 9 Mn (6 at 2.84 and 3 at 2.87 Å)", "Mn2": "3 N at 2.05 Å, 3 Co at 2.55 Å and 9 Mn (6 at 2.84 and 3 at 2.87 Å)", "Co": "6 Mn at 2.55 Å and 6 Co at 2.84 Å [anticuboctahedron]", "Zn": "6 Mn at 2.70 Å and 6 Zn at 2.84 Å [anticuboctahedron]", "N": "6 Mn (3 at 2.00 and 3 at 2.05 Å) [NMn₆ octahedron]"}, "lowest_mixture_of_other_formulas": [{"formula": "Mn3N2", "space_group": "I4/mmm", "share_of_atoms": 0.625, "formation_energy_eV_per_atom": -0.585, "structure_is_from": "the Materials Project"}, {"formula": "MnCoZn2", "space_group": "I4/mmm", "share_of_atoms": 0.25, "formation_energy_eV_per_atom": -0.135, "structure_is_from": "Alexandria"}, {"formula": "MnCo2", "space_group": "Cmmm", "share_of_atoms": 0.062, "formation_energy_eV_per_atom": -0.151, "structure_is_from": "our own calculations"}, {"formula": "Mn2Co", "space_group": "I4/mmm", "share_of_atoms": 0.062, "formation_energy_eV_per_atom": -0.227, "structure_is_from": "our own calculations"}], "energy_above_that_mixture_meV_per_atom": 115}, "notes_on_the_results": {"notes": ["Through its 3 N, each Mn shares edges with 3 Mn, and corners with 9 Mn (Mn–N–Mn 88 to 178°). That count leaves out Co and Zn.", "The formation energy is relative to antiferromagnetic δ-Mn (lower in r²SCAN than its usual form), ferromagnetic fcc Co (lower in r²SCAN than its usual form), hcp Zn and N₂ molecules.", "In its magnetic order, a distortion strains the crystal by up to 0.5% and shifts atoms by up to 0.08 Å, which is averaged out in the structure that is given. Before that averaging, Mn2 has 3 N (1 at 2.01 and 2 at 2.06 Å); Mn1 has 3 N (1 at 1.97 and 2 at 2.01 Å)."]}, "run_times": {"relaxation_and_ground_state": ["The learned potential PET-OMat, first guess at the structure, which DFT may not use (8 atoms): 7 s on 4 vCPUs (Intel Xeon).", "r²SCAN single point, 25 runs: from 9 s (8 atoms, 588 k-points, light settings) to 47 s (16 atoms, 392 k-points, spin-polarised, light settings) on 4 vCPUs (AMD EPYC), summing to 9.7 min.", "r²SCAN single point, 17 runs (16 atoms, spin-polarised): from 10 s (392 k-points, light settings) to 34 s (648 k-points) on 16 vCPUs (AMD EPYC), summing to 4.6 min.", "r²SCAN relaxation, 9 runs (spin-polarised): from 13 s (8 atoms, 588 k-points, 6 steps) to 65 s (16 atoms, 648 k-points, 6 steps) on 16 vCPUs (AMD EPYC), summing to 5.3 min.", "r²SCAN single point, 4 runs (8 atoms, 588 k-points, spin-polarised, light settings): 36 to 79 s each on 4 vCPUs (AMD EPYC), summing to 3.5 min.", "r²SCAN single point with band energies (16 atoms, 648 k-points, bands at 222 k-points, spin-polarised): 68 s on 16 vCPUs (AMD EPYC).", "Together these used 3.8 vCPU-hours."]}}